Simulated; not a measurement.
{"formula": "GaSn5", "space_group": "Cmmm", "property": "electric field gradients and quadrupole couplings", "method": {"name": "r²SCAN", "program": "dft", "known_error": "In our tests on 74 crystals, 83 quadrupole couplings of various elements lay typically 10% from the measured ones, and within 25% four times in five, though small ones can be far off."}, "notes": ["The gradients are for atoms at rest. Vzz is the tensor's principal value of largest size. A coupling is the size of eQVzz/h, for the isotope's tabulated quadrupole moment Q (Stone, IAEA, INDC(NDS)-0833, 2021). A site's number counts its element's sites in the structure's order.", "Spin–orbit coupling is left out, which can move the gradients at and beside Sn. In our tests it moved some heavy elements' by next to nothing, and Bi's in Bi₂Se₃ by over half.", "The remaining notes are on the crystal's structure and ground state.", "r²SCAN puts grey tin, the reference for Sn, about 0.1 eV per atom too far below white tin, the metal (against the real difference in Mehl et al., arXiv:2010.07168). So a metal's formation energy can be about 0.1 eV too high for each Sn atom, as our fit to measured intermetallics also finds, with a wide scatter. That changes its energy above the hull only where elemental Sn is a competing phase."], "caution": "Some of these results are doubtful; see the notes after them.", "values": {"sites": {"Ga": {"Vzz_1e21_V_per_m2": 5.36, "asymmetry": 0.06, "Vzz_axis": "along a", "isotope": "69Ga", "quadrupole_coupling_size_MHz": 22.2, "highest_NQR_line_MHz": 11.1}, "Sn1": {"Vzz_1e21_V_per_m2": -3.13, "asymmetry": 0.39}, "Sn2": {"Vzz_1e21_V_per_m2": -2.38, "asymmetry": 0.22}, "Sn3": {"Vzz_1e21_V_per_m2": 3.94, "asymmetry": 0.34}}}, "structure": {"cell": {"a": 5.175, "b": 14.538, "c": 4.115}, "sites": [["Ga", "2a", 0, 0, 0], ["Sn", "2c", 0.5, 0, 0.5], ["Sn", "4i", 0, 0.324, 0], ["Sn", "4j", 0, 0.1488, 0.5]], "relaxed_in": "r²SCAN", "starting_structure": "a calculated one from the Alexandria database"}, "ground_state": {"method": "r²SCAN", "program": "dft", "energy_above_hull_meV_per_atom": 224, "magnetic_order": "none"}, "notes_on_the_results": {"notes": ["By Löwdin's projections, Ga's p orbital along the axis of Vzz holds 0.53 electrons, and the two across it 0.63 each on average. These counts move charge from anions to cations, so they compare only between sites with like neighbours, and to about 0.03 electron. In our tests an imbalance of under 0.2 electron followed the gradient poorly.", "At Sn1, Sn2 and Sn3, a coarser mesh of k-points may change the gradient by up to a quarter, or by 0.04 × 10²¹ V/m² where it is small."]}, "run_times": {"this_property": ["r²SCAN single point with electric field gradients (6 atoms, 2,688 k-points): 13 s on 16 vCPUs (AMD EPYC).", "r²SCAN single point with electric field gradients (6 atoms, 1,188 k-points): 14 s on 4 vCPUs (AMD EPYC).", "r²SCAN single point (6 atoms, 560 k-points): 12 s on 4 vCPUs (AMD EPYC).", "Together these used 5.2 vCPU-minutes."]}}